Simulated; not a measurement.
{"formula": "Ba2GeS4", "space_group": "Ama2", "property": "refractive index and optical absorption", "method": {"name": "r²SCAN+rVV10 by independent particles, moved to HSE06's gap, without excitons, local fields, phonons or spin–orbit coupling", "program": "dft", "known_error": "In our tests on 54 crystals with direct gaps over 1.2 eV, it missed the refractive index measured below the gap by 3% on average, while Abbe numbers were about a quarter too high, and absorption near the edge was often only half the measured."}, "notes": ["The onsets share the error of HSE06's gap. In our tests on 150 semiconductors to which it gave 1 to 4 eV, HSE06 missed the measured gap by 0.3 eV on average, and was up to about 1 eV too narrow in ionic ones.", "Coordinates of k are in the reciprocal axes of the conventional cell.", "The remaining notes are on the crystal's structure and ground state.", "The gap in r²SCAN+rVV10 is typically 20 to 30% too narrow, by our tests."], "values": {"refractive_index_at_long_wavelengths": 2.16, "electronic_permittivity": 4.68, "refractive_index_at_589_nm": 2.25, "refractive_index_at_589_nm_by_polarisation": {"along a": 2.26, "along b": 2.21, "along c": 2.27}, "birefringence_at_long_wavelengths": 0.055, "birefringence_at_589_nm": 0.062, "abbe_number": 19, "onset_of_direct_absorption_at_1_per_μm_eV": 4.15, "onset_above_band_gap_eV": 0.45, "onset_of_direct_absorption_at_10_per_μm_eV": 4.28, "direct_absorption_at_589_nm_per_μm": 0, "efficiency_of_an_ideal_solar_cell_0.5_μm_thick_by_direct_absorption_percent": 0.0}, "structure": {"cell": {"a": 10.172, "b": 10.58, "c": 7.438}, "sites": [["Ba", "4a", 0, 0, 0], ["Ba", "4b", 0.25, 0.1827, 0.4504], ["Ge", "4b", 0.25, 0.2799, 0.966], ["S", "4b", 0.25, 0.0922, 0.8302], ["S", "4b", 0.25, 0.4219, 0.7437], ["S", "8c", 0.0694, 0.2905, 0.1342]], "relaxed_in": "r²SCAN+rVV10", "starting_structure": "a calculated one from the Open Quantum Materials Database"}, "ground_state": {"method": "r²SCAN+rVV10", "program": "dft", "energy_above_hull_meV_per_atom": 50, "magnetic_order": "none"}, "notes_on_the_results": {"notes": ["Every transition is moved up by 0.73 eV, which makes the least direct gap 3.89 eV, as in HSE06. The band gap in HSE06 is 3.69 eV, and without phonons nothing is absorbed between the two.", "The transition across r²SCAN+rVV10's least direct gap, at the zone-boundary point k = (0, 1, 0), is forbidden or nearly so: its Kane energy 2|p|²/m is under 0.01 eV. The first transition at that point whose mean Kane energy is 1 eV or more lies 1.79 eV higher.", "The polarisations' onsets lie close together: their spread, from where one reaches 1 per μm to where all do, is 0.04 eV.", "Up to 11 eV, the mean ε₂, smoothed by 0.1 eV, has peaks of 4.0 at 5.0 eV and 9.4 at 7.3 eV.", "The remaining notes are on the crystal's structure and ground state.", "The crystal lies 50 meV per atom above another structure of this formula, one built by analogy with a form of Sr₂GeS₄, in space group P2_1/m.", "Another structure of this formula, a measured one (COD 1538526) in space group Pnma, lies 35 meV per atom below the crystal."]}, "run_times": {"this_property": ["HSE06 single point with band energies (14 atoms, 32 k-points, bands at 2 k-points): 26 s on 16 vCPUs (AMD EPYC).", "r²SCAN+rVV10 single point with independent-particle optics (14 atoms, 48 k-points, 24-point k-mesh for the optics, 149 bands, k·p interpolation between the k-points): 67 s on 4 vCPUs (AMD EPYC).", "r²SCAN+rVV10 single point with independent-particle optics (14 atoms, 48 k-points, 1 k-point for the optics, 51 empty bands): 51 s on 4 vCPUs (AMD EPYC).", "Together these used 15 vCPU-minutes."]}}